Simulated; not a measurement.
{"conductor": "Mo (bcc)", "boundary": "Σ25 (430)[001] symmetric tilt boundary", "disorientation_deg": 16.3, "series": ["The resistance of grain boundaries in Mo (bcc): symmetric tilt about [001]", "The resistance of the Σ25 (430)[001] symmetric tilt boundary in cubic conductors"], "method": "Landauer transmission at zero bias between two semi-infinite perfect crystals, from plane-wave PAW DFT in our DFT code, in r²SCAN, PBEsol and LAK (the meta-GGA of Lebeda, Aschebrock and Kümmel), all on one structure. The junction's potential comes from a slab of 157 atoms, with about 15 Å or more of each crystal, k-points that span 38 Å or more, a Gaussian smearing of 0.1 eV and no search for lower electronic states. The program then solved that slab again with Fermi–Dirac occupations at 300 K, on k-points that it chose for an error of 1% in the resistance (160 inequivalent ones in r²SCAN, where the table of runs counts the first run's). Each crystal's potential comes from a bulk run of its own. The plane waves fade out smoothly around 450 eV in r²SCAN, 300 eV in PBEsol and 570 eV in LAK. The conductance per area, G, is averaged over the electrons' energies at 300 K, with the atoms at rest, and is summed over 616 inequivalent k-points in r²SCAN, which the program refined. With G₁ and G₂ the perfect crystals' ballistic conductances, the specific resistance is 1/G − (1/G₁ + 1/G₂)/2, a formula that takes the arriving electrons' directions to be randomised. 1 fΩ m² is 10⁻¹⁵ Ω m².", "structure_found_by": "The clean boundary is flat, ordered and at 0 K. 1,224 trials on interatomic potentials, ranked by the learned potential PET-MAD, proposed its forms. r²SCAN relaxed the best in a periodic bicrystal, whose boundaries are about 13 Å apart, and this is the lowest that ended soundly, or the simplest that ties with it. It was then set between two perfect crystals at r²SCAN's lattice, which were held at the offset of that bicrystal's grains, and r²SCAN relaxed the 19 Å between them again, in a slab with about 7 Å or more of each.", "tests": "On 15 ordered grain boundaries in 11 conductors, 25 Å of each crystal in the slab changed the resistance by at most 0.5%. Relaxing a region about 10 Å thicker around each of those boundaries changed its resistance by at most 2%. As a second code, SIESTA with TBtrans repeated 200 of our smaller ordered boundaries in PBEsol, on the same structures and by the same formula. Of those, 95 had a guest, and 183 were drawn at random. It gave no result on 2 more. Our DFT code's whole resistance differed from SIESTA's by a median 1.3%, and by at most 20%.", "lab_check": "This method missed its lab check. As a share of what measured polycrystals show for each boundary crossed, which is itself uncertain by up to twofold, the median resistance of clean coincidence boundaries was about 90% in Al, 20% in Cu and 20% in Ni. Against less certain measurements it was about 50% in Au and 80% in Mo. Aluminium's coherent twin resisted 9 times as much as in its one measurement, in each of two programs. Earlier studies by this method missed too, as real boundaries in bulk metals resisted more than the calculated ones.", "results": {"r²SCAN": {"specific_resistance_fOhm_m2": 0.568, "conductance_per_fOhm_m2": 0.7061, "perfect_crystal's_ballistic_conductance_per_fOhm_m2": 1.18, "percent_of_channels_reflected": 40.1, "program's_estimate_of_the_k_sum's_error_in_the_conductance_percent": 0.8}, "PBEsol": {"specific_resistance_fOhm_m2": 0.542, "conductance_per_fOhm_m2": 0.7338, "perfect_crystal's_ballistic_conductance_per_fOhm_m2": 1.22, "percent_of_channels_reflected": 39.8, "program's_estimate_of_the_k_sum's_error_in_the_conductance_percent": 0.8}, "LAK": {"specific_resistance_fOhm_m2": 0.607, "conductance_per_fOhm_m2": 0.6719, "perfect_crystal's_ballistic_conductance_per_fOhm_m2": 1.13, "percent_of_channels_reflected": 40.8, "program's_estimate_of_the_k_sum's_error_in_the_conductance_percent": 0.8}}, "range_across_methods_as_percent_of_their_mean": 11.3, "resistivity_that_one_such_boundary_across_a_line_every_10_nm_would_add_uOhm_cm": {"r²SCAN": 5.68, "PBEsol": 5.42, "LAK": 6.07}, "copper_calculated_likewise": {"boundary": "Σ5 (210)[001] symmetric tilt boundary", "specific_resistance_fOhm_m2": {"r²SCAN": 0.142, "PBEsol": 0.14, "LAK": 0.146}, "this_boundary's_over_that": {"r²SCAN": 4.0, "PBEsol": 3.9, "LAK": 4.2}}, "the_boundary": {"about": "In r²SCAN, for the clean boundary in the periodic bicrystal. A bond joins atoms within 3.8 Å. An atom is disturbed if its neighbours lie, as a root mean square, over a tenth of the shortest bond from their places in either grain.", "lattice_constants_A": [3.151, 3.151, 3.151], "energy_J_m2": 1.665, "excess_volume_A3_per_A2": 0.16, "repeat's_area_A2": 49.6, "the_boundary's_plane_is": "no mirror or glide plane", "disturbed_atoms_per_nm2": 30.2, "net_bonds_missing_per_nm2": 0.0, "shortest_distances_A": {"bicrystal": {"Mo–Mo": 2.44}, "bulk": {"Mo–Mo": 2.73}}}, "its_electrons": {"method": "r²SCAN", "percent_reflected_at_0.15_eV_below_the_Fermi_level_at_it_and_0.15_eV_above": [40, 40, 41], "least_and_most_Bader_charge_e": {"between_the_crystals": {"Mo": [-0.07, 0.09]}, "in_the_lower_crystal": {"Mo": 0.01}}}, "structure": {"repeat_in_the_plane_A": [[3.1508, 0.0, 0.0], [0.0, 15.7539, 0.0]], "lower_crystal": {"fills_the_heights_below_A": 3.074, "vectors_A": [[3.1508, 0.0, 0.0], [0.0, 15.7539, 0.0], [-1.5754, 2.2055, 0.3151]], "atoms_A": [["Mo", 1.118, 0.0, 6.383]]}, "atoms_between_A": [["Mo", 1.12, 9.455, 3.226], ["Mo", 2.705, 11.665, 3.548], ["Mo", 1.134, 13.873, 3.865], ["Mo", 2.702, 0.323, 4.185], ["Mo", 1.115, 2.519, 4.502], ["Mo", 2.677, 4.713, 4.809], ["Mo", 1.102, 6.92, 5.118], ["Mo", 2.69, 9.142, 5.422], ["Mo", 1.138, 11.354, 5.749], ["Mo", 2.73, 13.56, 6.074], ["Mo", 1.145, 0.019, 6.394], ["Mo", 2.686, 2.207, 6.735], ["Mo", 1.08, 4.376, 7.028], ["Mo", 2.646, 6.586, 7.302], ["Mo", 1.106, 8.834, 7.596], ["Mo", 2.743, 11.047, 7.962], ["Mo", 1.206, 13.229, 8.264], ["Mo", 2.766, 15.463, 8.578], ["Mo", 1.085, 1.908, 8.998], ["Mo", 2.601, 4.054, 9.287], ["Mo", 0.994, 6.245, 9.475], ["Mo", 2.624, 8.53, 9.703], ["Mo", 1.249, 10.768, 10.234], ["Mo", 2.911, 12.898, 10.495], ["Mo", 1.315, 15.134, 10.672], ["Mo", 2.552, 1.652, 11.379], ["Mo", 0.888, 3.8, 11.6], ["Mo", 2.444, 6.01, 11.667], ["Mo", 0.923, 8.258, 11.738], ["Mo", 0.0, 10.601, 12.765], ["Mo", 1.575, 12.768, 12.765], ["Mo", 0.0, 15.001, 12.765], ["Mo", 2.228, 8.258, 13.793], ["Mo", 0.707, 6.01, 13.863], ["Mo", 2.263, 3.8, 13.93], ["Mo", 0.599, 1.652, 14.151], ["Mo", 1.836, 15.134, 14.859], ["Mo", 0.24, 12.898, 15.035], ["Mo", 1.901, 10.768, 15.296], ["Mo", 0.527, 8.53, 15.827], ["Mo", 2.157, 6.245, 16.055], ["Mo", 0.55, 4.054, 16.244], ["Mo", 2.066, 1.908, 16.532], ["Mo", 0.385, 15.463, 16.953], ["Mo", 1.945, 13.229, 17.267], ["Mo", 0.407, 11.047, 17.568], ["Mo", 2.045, 8.834, 17.934], ["Mo", 0.505, 6.586, 18.228], ["Mo", 2.071, 4.376, 18.502], ["Mo", 0.465, 2.207, 18.795], ["Mo", 2.006, 0.019, 19.136], ["Mo", 0.421, 13.56, 19.457], ["Mo", 2.012, 11.354, 19.782], ["Mo", 0.46, 9.142, 20.108], ["Mo", 2.049, 6.92, 20.412], ["Mo", 0.474, 4.713, 20.722], ["Mo", 2.036, 2.519, 21.029], ["Mo", 0.449, 0.323, 21.345], ["Mo", 2.017, 13.873, 21.665], ["Mo", 0.446, 11.665, 21.982], ["Mo", 2.031, 9.455, 22.304]], "upper_crystal": {"fills_the_heights_above_A": 22.456, "vectors_A": [[-3.1508, 0.0, 0.0], [0.0, -15.7539, 0.0], [1.5754, -2.2055, 0.3151]], "atoms_A": [["Mo", 2.033, 0.0, 19.148]]}}, "run_times": ["r²SCAN relaxation between two leads, in our DFT code (105 atoms): 13 s on one H200.", "r²SCAN transmission in our DFT code (157 atoms): 630 s on one H200.", "PBEsol transmission in our DFT code (157 atoms): 410 s on one H200.", "LAK transmission in our DFT code (157 atoms): 1,821 s on one H200."]}